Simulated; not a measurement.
{"series": "insertion in a surface bond, as the face changes (reaction: SiH₂(g) + Cl* → SiH₂Cl*; crystal: Si; cover of the other sites: Cl)", "what_changes": "the face", "about": "These values are gathered from the members' own records, and the series may have further members that aren't given here. A pair of members is compared in the methods that have both. The methods disagree on it if two put it in opposite orders, each by more than any stated margin, and it's otherwise too close to tell if one is within that margin. Signs are counted likewise. A percentage is null where the mean size is within the margin. Agreement between methods doesn't show that they're right.", "quantities": [{"quantity": "the barrier from the lowest earlier minimum on the surface to the saddle, in eV", "methods_and_checks": [{"for": ["(001)-2×1 with rebonded SB steps, at a surface Si atom that is rebonded to a step", "(001)-2×1, at a surface Si atom", "(110), at a surface Si atom"], "about": "Plane-wave PAW DFT on slabs in the DFT code, with no zero-point terms. A learned potential proposed the structures, r²SCAN+rVV10 converged them, and any other method is a single point on those. This sort of step hasn't been checked against measurements. Where 17 of our saddles' energies from the gas were set against experiments, mostly for small molecules on silicon and metals, r²SCAN+rVV10 was off by 0.38 eV on average (70% of their mean size), and too low in 16. On the same structures the error was 0.30 eV (55%) in rev-vdW-DF2, 0.28 eV (51%) in RPBE. RPBE has no dispersion term, so can put a state that dispersion binds, as it does a large adsorbed molecule, far too high. The methods' agreement is therefore also counted without it. A value “on a cluster” is a hybrid's on the slab, corrected to the named method on a cluster that is cut from it, and so isn't independent of that hybrid's."}, {"for": ["(111), at a surface Si atom"], "about": "Plane-wave PAW DFT on slabs in the DFT code, with no zero-point terms. A learned potential proposed the structures, r²SCAN+rVV10 converged them, and any other method is a single point on those. This sort of step hasn't been checked against measurements. Where 17 of our saddles' energies from the gas were set against experiments, mostly for small molecules on silicon and metals, r²SCAN+rVV10 was off by 0.38 eV on average (70% of their mean size), and too low in 16. On the same structures the error was 0.30 eV (55%) in rev-vdW-DF2, 0.28 eV (51%) in RPBE. RPBE has no dispersion term, so can put a state that dispersion binds, as it does a large adsorbed molecule, far too high. The methods' agreement is therefore also counted without it."}], "members": [{"member": "(001)-2×1 with rebonded SB steps, at a surface Si atom that is rebonded to a step", "note": "Its own record lists a doubt.", "r²SCAN+rVV10": 1.26, "HSE06-D3(BJ)": 1.29, "rev-vdW-DF2": 1.1, "RPBE": 1.1, "ωB97M-V on a cluster": 1.13}, {"member": "(001)-2×1, at a surface Si atom", "note": "A path with no barrier was found."}, {"member": "(110), at a surface Si atom", "note": "Its own record lists a doubt.", "r²SCAN+rVV10": 0.42, "CCSD(T) on a cluster": 0.47, "HSE06-D3(BJ)": 0.38, "rev-vdW-DF2": 0.39, "RPBE": 0.65, "ωB97M-V on a cluster": 0.47}, {"member": "(111), at a surface Si atom", "note": "Only a part of the step has a saddle."}], "agreement": {"margin": 0.03, "all methods but RPBE and ωB97M-V on a cluster and CCSD(T) on a cluster": {"on_each_member's_sign": {"agree": 2, "disagree": 0}, "on_each_pair's_order": {"agree": 1, "disagree": 0}}, "all methods": {"on_each_member's_sign": {"agree": 2, "disagree": 0}, "on_each_pair's_order": {"agree": 1, "disagree": 0}}, "HSE06-D3(BJ) against r²SCAN+rVV10": {"on_each_member's_sign": {"agree": 2, "disagree": 0}, "on_each_pair's_order": {"agree": 1, "disagree": 0}, "mean_difference": -0.005, "mean_absolute_difference_as_percent_of_the_mean_size": 4.2, "mean_absolute_difference_in_changes_between_members_as_percent_of_their_mean_size": 8.3}, "rev-vdW-DF2 against r²SCAN+rVV10": {"on_each_member's_sign": {"agree": 2, "disagree": 0}, "on_each_pair's_order": {"agree": 1, "disagree": 0}, "mean_difference": -0.095, "mean_absolute_difference_as_percent_of_the_mean_size": 11.3, "mean_absolute_difference_in_changes_between_members_as_percent_of_their_mean_size": 15.5}, "RPBE against r²SCAN+rVV10": {"on_each_member's_sign": {"agree": 2, "disagree": 0}, "on_each_pair's_order": {"agree": 1, "disagree": 0}, "mean_difference": 0.035, "mean_absolute_difference_as_percent_of_the_mean_size": 23.2, "mean_absolute_difference_in_changes_between_members_as_percent_of_their_mean_size": 46.4}, "ωB97M-V on a cluster against r²SCAN+rVV10": {"on_each_member's_sign": {"agree": 2, "disagree": 0}, "on_each_pair's_order": {"agree": 1, "disagree": 0}, "mean_difference": -0.04, "mean_absolute_difference_as_percent_of_the_mean_size": 10.7, "mean_absolute_difference_in_changes_between_members_as_percent_of_their_mean_size": 21.4}}}, {"quantity": "the largest rise on the whole way from the reactants to the products, any desorption included, in eV", "methods_and_checks": [{"for": ["(001)-2×1 with rebonded SB steps, at a surface Si atom that is rebonded to a step", "(001)-2×1, at a surface Si atom", "(110), at a surface Si atom"], "about": "Plane-wave PAW DFT on slabs in the DFT code, with no zero-point terms. A learned potential proposed the structures, r²SCAN+rVV10 converged them, and any other method is a single point on those. This sort of step hasn't been checked against measurements. Where 17 of our saddles' energies from the gas were set against experiments, mostly for small molecules on silicon and metals, r²SCAN+rVV10 was off by 0.38 eV on average (70% of their mean size), and too low in 16. On the same structures the error was 0.30 eV (55%) in rev-vdW-DF2, 0.28 eV (51%) in RPBE. RPBE has no dispersion term, so can put a state that dispersion binds, as it does a large adsorbed molecule, far too high. The methods' agreement is therefore also counted without it. A value “on a cluster” is a hybrid's on the slab, corrected to the named method on a cluster that is cut from it, and so isn't independent of that hybrid's."}, {"for": ["(111), at a surface Si atom"], "about": "Plane-wave PAW DFT on slabs in the DFT code, with no zero-point terms. A learned potential proposed the structures, r²SCAN+rVV10 converged them, and any other method is a single point on those. This sort of step hasn't been checked against measurements. Where 17 of our saddles' energies from the gas were set against experiments, mostly for small molecules on silicon and metals, r²SCAN+rVV10 was off by 0.38 eV on average (70% of their mean size), and too low in 16. On the same structures the error was 0.30 eV (55%) in rev-vdW-DF2, 0.28 eV (51%) in RPBE. RPBE has no dispersion term, so can put a state that dispersion binds, as it does a large adsorbed molecule, far too high. The methods' agreement is therefore also counted without it."}], "members": [{"member": "(001)-2×1 with rebonded SB steps, at a surface Si atom that is rebonded to a step", "note": "Its own record lists a doubt.", "r²SCAN+rVV10": 1.26, "HSE06-D3(BJ)": 1.29, "rev-vdW-DF2": 1.1, "RPBE": 1.1, "ωB97M-V on a cluster": 1.13}, {"member": "(001)-2×1, at a surface Si atom", "note": "No saddle was found. Its own record lists a doubt.", "r²SCAN+rVV10": 0.0}, {"member": "(110), at a surface Si atom", "note": "Its own record lists a doubt.", "r²SCAN+rVV10": 0.42, "CCSD(T) on a cluster": 0.47, "HSE06-D3(BJ)": 0.38, "rev-vdW-DF2": 0.39, "RPBE": 0.65, "ωB97M-V on a cluster": 0.47}, {"member": "(111), at a surface Si atom", "note": "Only a part of the step has a saddle."}], "agreement": {"margin": 0.03, "all methods but RPBE and ωB97M-V on a cluster and CCSD(T) on a cluster": {"on_each_member's_sign": {"agree": 2, "disagree": 0}, "on_each_pair's_order": {"agree": 1, "disagree": 0}}, "all methods": {"on_each_member's_sign": {"agree": 2, "disagree": 0}, "on_each_pair's_order": {"agree": 1, "disagree": 0}}, "HSE06-D3(BJ) against r²SCAN+rVV10": {"on_each_member's_sign": {"agree": 2, "disagree": 0}, "on_each_pair's_order": {"agree": 1, "disagree": 0}, "mean_difference": -0.005, "mean_absolute_difference_as_percent_of_the_mean_size": 4.2, "mean_absolute_difference_in_changes_between_members_as_percent_of_their_mean_size": 8.3}, "rev-vdW-DF2 against r²SCAN+rVV10": {"on_each_member's_sign": {"agree": 2, "disagree": 0}, "on_each_pair's_order": {"agree": 1, "disagree": 0}, "mean_difference": -0.095, "mean_absolute_difference_as_percent_of_the_mean_size": 11.3, "mean_absolute_difference_in_changes_between_members_as_percent_of_their_mean_size": 15.5}, "RPBE against r²SCAN+rVV10": {"on_each_member's_sign": {"agree": 2, "disagree": 0}, "on_each_pair's_order": {"agree": 1, "disagree": 0}, "mean_difference": 0.035, "mean_absolute_difference_as_percent_of_the_mean_size": 23.2, "mean_absolute_difference_in_changes_between_members_as_percent_of_their_mean_size": 46.4}, "ωB97M-V on a cluster against r²SCAN+rVV10": {"on_each_member's_sign": {"agree": 2, "disagree": 0}, "on_each_pair's_order": {"agree": 1, "disagree": 0}, "mean_difference": -0.04, "mean_absolute_difference_as_percent_of_the_mean_size": 10.7, "mean_absolute_difference_in_changes_between_members_as_percent_of_their_mean_size": 21.4}}}, {"quantity": "the saddle's energy from the gas, in eV", "methods_and_checks": [{"for": ["(001)-2×1 with rebonded SB steps, at a surface Si atom that is rebonded to a step", "(001)-2×1, at a surface Si atom", "(110), at a surface Si atom"], "about": "Plane-wave PAW DFT on slabs in the DFT code, with no zero-point terms. A learned potential proposed the structures, r²SCAN+rVV10 converged them, and any other method is a single point on those. This sort of step hasn't been checked against measurements. Where 17 of our saddles' energies from the gas were set against experiments, mostly for small molecules on silicon and metals, r²SCAN+rVV10 was off by 0.38 eV on average (70% of their mean size), and too low in 16. On the same structures the error was 0.30 eV (55%) in rev-vdW-DF2, 0.28 eV (51%) in RPBE. RPBE has no dispersion term, so can put a state that dispersion binds, as it does a large adsorbed molecule, far too high. The methods' agreement is therefore also counted without it. A value “on a cluster” is a hybrid's on the slab, corrected to the named method on a cluster that is cut from it, and so isn't independent of that hybrid's."}, {"for": ["(111), at a surface Si atom"], "about": "Plane-wave PAW DFT on slabs in the DFT code, with no zero-point terms. A learned potential proposed the structures, r²SCAN+rVV10 converged them, and any other method is a single point on those. This sort of step hasn't been checked against measurements. Where 17 of our saddles' energies from the gas were set against experiments, mostly for small molecules on silicon and metals, r²SCAN+rVV10 was off by 0.38 eV on average (70% of their mean size), and too low in 16. On the same structures the error was 0.30 eV (55%) in rev-vdW-DF2, 0.28 eV (51%) in RPBE. RPBE has no dispersion term, so can put a state that dispersion binds, as it does a large adsorbed molecule, far too high. The methods' agreement is therefore also counted without it."}], "members": [{"member": "(001)-2×1 with rebonded SB steps, at a surface Si atom that is rebonded to a step", "note": "Its own record lists a doubt.", "r²SCAN+rVV10": -0.59, "HSE06-D3(BJ)": -0.71, "rev-vdW-DF2": -0.61, "RPBE": 0.02, "ωB97M-V on a cluster": -0.5}, {"member": "(001)-2×1, at a surface Si atom", "note": "A path with no barrier was found."}, {"member": "(110), at a surface Si atom", "note": "Its own record lists a doubt.", "r²SCAN+rVV10": -0.05, "CCSD(T) on a cluster": 0.11, "HSE06-D3(BJ)": -0.14, "rev-vdW-DF2": -0.09, "RPBE": 0.64, "ωB97M-V on a cluster": 0.06}, {"member": "(111), at a surface Si atom", "note": "Only a part of the step has a saddle."}], "agreement": {"margin": 0.03, "all methods but RPBE and ωB97M-V on a cluster and CCSD(T) on a cluster": {"on_each_member's_sign": {"agree": 2, "disagree": 0}, "on_each_pair's_order": {"agree": 1, "disagree": 0}}, "all methods": {"on_each_member's_sign": {"agree": 0, "disagree": 1, "too_close_to_tell": 1}, "on_each_pair's_order": {"agree": 1, "disagree": 0}}, "HSE06-D3(BJ) against r²SCAN+rVV10": {"on_each_member's_sign": {"agree": 2, "disagree": 0}, "on_each_pair's_order": {"agree": 1, "disagree": 0}, "mean_difference": -0.105, "mean_absolute_difference_as_percent_of_the_mean_size": 32.8, "mean_absolute_difference_in_changes_between_members_as_percent_of_their_mean_size": 5.6}, "rev-vdW-DF2 against r²SCAN+rVV10": {"on_each_member's_sign": {"agree": 2, "disagree": 0}, "on_each_pair's_order": {"agree": 1, "disagree": 0}, "mean_difference": -0.03, "mean_absolute_difference_as_percent_of_the_mean_size": 9.4, "mean_absolute_difference_in_changes_between_members_as_percent_of_their_mean_size": 3.7}, "RPBE against r²SCAN+rVV10": {"on_each_member's_sign": {"agree": 0, "disagree": 1, "too_close_to_tell": 1}, "on_each_pair's_order": {"agree": 1, "disagree": 0}, "mean_difference": 0.65, "mean_absolute_difference_as_percent_of_the_mean_size": 203.1, "mean_absolute_difference_in_changes_between_members_as_percent_of_their_mean_size": 14.8}, "ωB97M-V on a cluster against r²SCAN+rVV10": {"on_each_member's_sign": {"agree": 1, "disagree": 1}, "on_each_pair's_order": {"agree": 1, "disagree": 0}, "mean_difference": 0.1, "mean_absolute_difference_as_percent_of_the_mean_size": 31.2, "mean_absolute_difference_in_changes_between_members_as_percent_of_their_mean_size": 3.7}}}, {"quantity": "the adsorption energy, in eV", "methods_and_checks": [{"for": ["(001)-2×1 with rebonded SB steps, at a surface Si atom that is rebonded to a step", "(110), at a surface Si atom"], "about": "Plane-wave PAW DFT on slabs in the DFT code, with no zero-point terms. A learned potential proposed the structures, r²SCAN+rVV10 converged them, and any other method is a single point on those. This sort of step hasn't been checked against measurements. Where 17 of our saddles' energies from the gas were set against experiments, mostly for small molecules on silicon and metals, r²SCAN+rVV10 was off by 0.38 eV on average (70% of their mean size), and too low in 16. On the same structures the error was 0.30 eV (55%) in rev-vdW-DF2, 0.28 eV (51%) in RPBE. RPBE has no dispersion term, so can put a state that dispersion binds, as it does a large adsorbed molecule, far too high. The methods' agreement is therefore also counted without it. A value “on a cluster” is a hybrid's on the slab, corrected to the named method on a cluster that is cut from it, and so isn't independent of that hybrid's."}, {"for": ["(111), at a surface Si atom"], "about": "Plane-wave PAW DFT on slabs in the DFT code, with no zero-point terms. A learned potential proposed the structures, r²SCAN+rVV10 converged them, and any other method is a single point on those. This sort of step hasn't been checked against measurements. Where 17 of our saddles' energies from the gas were set against experiments, mostly for small molecules on silicon and metals, r²SCAN+rVV10 was off by 0.38 eV on average (70% of their mean size), and too low in 16. On the same structures the error was 0.30 eV (55%) in rev-vdW-DF2, 0.28 eV (51%) in RPBE. RPBE has no dispersion term, so can put a state that dispersion binds, as it does a large adsorbed molecule, far too high. The methods' agreement is therefore also counted without it."}], "members": [{"member": "(001)-2×1 with rebonded SB steps, at a surface Si atom that is rebonded to a step", "note": "Its own record lists a doubt.", "r²SCAN+rVV10": -1.84, "HSE06-D3(BJ)": -2.0, "rev-vdW-DF2": -1.71, "RPBE": -1.08, "ωB97M-V on a cluster": -1.63}, {"member": "(110), at a surface Si atom", "note": "Its own record lists a doubt.", "r²SCAN+rVV10": -0.47, "CCSD(T) on a cluster": -0.35, "HSE06-D3(BJ)": -0.52, "rev-vdW-DF2": -0.49, "RPBE": -0.01, "ωB97M-V on a cluster": -0.41}, {"member": "(111), at a surface Si atom", "note": "Its own record lists a doubt. Its barrier is out of a deeper well, in which a bond has already changed.", "r²SCAN+rVV10": -0.71, "HSE06-D3(BJ)": -0.85, "rev-vdW-DF2": -0.67, "RPBE": 0.08}], "agreement": {"margin": 0.03, "all methods but RPBE and ωB97M-V on a cluster and CCSD(T) on a cluster": {"on_each_member's_sign": {"agree": 3, "disagree": 0}, "on_each_pair's_order": {"agree": 3, "disagree": 0}}, "all methods": {"on_each_member's_sign": {"agree": 1, "disagree": 1, "too_close_to_tell": 1}, "on_each_pair's_order": {"agree": 2, "disagree": 1}}, "HSE06-D3(BJ) against r²SCAN+rVV10": {"on_each_member's_sign": {"agree": 3, "disagree": 0}, "on_each_pair's_order": {"agree": 3, "disagree": 0}, "mean_difference": -0.117, "mean_absolute_difference_as_percent_of_the_mean_size": 11.6, "mean_absolute_difference_in_changes_between_members_as_percent_of_their_mean_size": 8.0}, "rev-vdW-DF2 against r²SCAN+rVV10": {"on_each_member's_sign": {"agree": 3, "disagree": 0}, "on_each_pair's_order": {"agree": 3, "disagree": 0}, "mean_difference": 0.05, "mean_absolute_difference_as_percent_of_the_mean_size": 6.3, "mean_absolute_difference_in_changes_between_members_as_percent_of_their_mean_size": 10.9}, "RPBE against r²SCAN+rVV10": {"on_each_member's_sign": {"agree": 1, "disagree": 1, "too_close_to_tell": 1}, "on_each_pair's_order": {"agree": 2, "disagree": 1}, "mean_difference": 0.67, "mean_absolute_difference_as_percent_of_the_mean_size": 66.6, "mean_absolute_difference_in_changes_between_members_as_percent_of_their_mean_size": 24.1}, "ωB97M-V on a cluster against r²SCAN+rVV10": {"on_each_member's_sign": {"agree": 2, "disagree": 0}, "on_each_pair's_order": {"agree": 1, "disagree": 0}, "mean_difference": 0.135, "mean_absolute_difference_as_percent_of_the_mean_size": 11.7, "mean_absolute_difference_in_changes_between_members_as_percent_of_their_mean_size": 10.9}}}, {"quantity": "the reaction energy, in eV", "methods_and_checks": ["Plane-wave PAW DFT on slabs in the DFT code, with no zero-point terms. A learned potential proposed the structures, r²SCAN+rVV10 converged them, and any other method is a single point on those. This sort of step hasn't been checked against measurements. Where 17 of our saddles' energies from the gas were set against experiments, mostly for small molecules on silicon and metals, r²SCAN+rVV10 was off by 0.38 eV on average (70% of their mean size), and too low in 16. On the same structures the error was 0.30 eV (55%) in rev-vdW-DF2, 0.28 eV (51%) in RPBE. RPBE has no dispersion term, so can put a state that dispersion binds, as it does a large adsorbed molecule, far too high. The methods' agreement is therefore also counted without it. A value “on a cluster” is a hybrid's on the slab, corrected to the named method on a cluster that is cut from it, and so isn't independent of that hybrid's."], "members": [{"member": "(001)-2×1 with rebonded SB steps, at a surface Si atom that is rebonded to a step", "note": "Its own record lists a doubt.", "r²SCAN+rVV10": -3.06, "HSE06-D3(BJ)": -3.11, "rev-vdW-DF2": -2.8, "RPBE": -2.36}, {"member": "(001)-2×1, at a surface Si atom", "note": "Its own record lists a doubt.", "r²SCAN+rVV10": -2.9, "CCSD(T) on a cluster": -2.69, "HSE06-D3(BJ)": -2.93, "rev-vdW-DF2": -2.63, "RPBE": -2.23, "ωB97M-V": -2.62}, {"member": "(110), at a surface Si atom", "note": "Its own record lists a doubt.", "r²SCAN+rVV10": -2.75, "CCSD(T) on a cluster": -2.47, "HSE06-D3(BJ)": -2.72, "rev-vdW-DF2": -2.55, "RPBE": -2.06, "ωB97M-V on a cluster": -2.4}], "agreement": {"margin": 0.03, "all methods but RPBE and CCSD(T) on a cluster and ωB97M-V on a cluster": {"on_each_member's_sign": {"agree": 3, "disagree": 0}, "on_each_pair's_order": {"agree": 3, "disagree": 0}}, "all methods": {"on_each_member's_sign": {"agree": 3, "disagree": 0}, "on_each_pair's_order": {"agree": 3, "disagree": 0}}, "HSE06-D3(BJ) against r²SCAN+rVV10": {"on_each_member's_sign": {"agree": 3, "disagree": 0}, "on_each_pair's_order": {"agree": 3, "disagree": 0}, "mean_difference": -0.0167, "mean_absolute_difference_as_percent_of_the_mean_size": 1.3, "mean_absolute_difference_in_changes_between_members_as_percent_of_their_mean_size": 25.8}, "rev-vdW-DF2 against r²SCAN+rVV10": {"on_each_member's_sign": {"agree": 3, "disagree": 0}, "on_each_pair's_order": {"agree": 3, "disagree": 0}, "mean_difference": 0.243, "mean_absolute_difference_as_percent_of_the_mean_size": 8.4, "mean_absolute_difference_in_changes_between_members_as_percent_of_their_mean_size": 22.6}, "RPBE against r²SCAN+rVV10": {"on_each_member's_sign": {"agree": 3, "disagree": 0}, "on_each_pair's_order": {"agree": 3, "disagree": 0}, "mean_difference": 0.687, "mean_absolute_difference_as_percent_of_the_mean_size": 23.7, "mean_absolute_difference_in_changes_between_members_as_percent_of_their_mean_size": 9.7}, "CCSD(T) on a cluster against r²SCAN+rVV10": {"on_each_member's_sign": {"agree": 2, "disagree": 0}, "on_each_pair's_order": {"agree": 1, "disagree": 0}, "mean_difference": 0.245, "mean_absolute_difference_as_percent_of_the_mean_size": 8.7, "mean_absolute_difference_in_changes_between_members_as_percent_of_their_mean_size": 46.7}}}]}